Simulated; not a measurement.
{"formula": "LiBa4Pa3S12", "space_group": "Im-3m", "property": "relaxed structure and formation energy", "method": {"name": "r²SCAN+rVV10", "program": "dft", "known_error": "On compounds of Pa to Cm in our tests, with or without rVV10, it missed over 50 measured formation enthalpies by 0.07 to 0.08 eV per atom and 147 volumes by 2.2% on average. Its competing phases and elements may have used any of our builds. Put on one zero, their energies agreed within 0.13 meV per atom in nine of ten, but about one magnetic run in fifty ended in another state."}, "notes": ["A learned potential took the relaxation's first steps, and DFT finished it. No distortion of lower symmetry was looked for, except any that an order of spins or orbitals brings, so the crystal may be unstable against one.", "The values with spin–orbit coupling rest on a further run, with no atom moved. All the others leave it out. With Pa to Cm we haven't tested the coupling's effect on the formation energy against measurement, and it can differ much between functionals and between programs.", "The hull is built from a list of measured and predicted phases of these elements, in the same method. Most of those were relaxed by a learned potential and then loosely by DFT, which in a few left the potential's cell as it was.", "In our tests the cohesive energies of Th to Cm missed by up to 1 eV per atom.", "A label such as S1 counts that element's sites, in the structure's order.", "The formation energy is relative to bcc Li, bcc Ba, tetragonal Pa and orthorhombic S₈.", "Our list of phases has no other structure of this formula, so none was compared.", "Few compounds of Pa have been made, so a missing competing phase is likelier than usual.", "Protactinium has no stable isotope, so this crystal is radioactive.", "The gap in r²SCAN+rVV10 is typically 20 to 30% too narrow, by our tests.", "With spin–orbit coupling a gap in r²SCAN+rVV10 is usually too narrow, so it needn't be nearer the real one than the gap without."], "caution": "Some of these results are doubtful; see the notes after them.", "structure": {"cell": {"a": 10.348}, "sites": [["Li", "2a", 0, 0, 0], ["Ba", "8c", 0.25, 0.25, 0.25], ["Pa", "6b", 0, 0.5, 0.5], ["S", "12d", 0.25, 0, 0.5], ["S", "12e", 0.2536, 0, 0]], "relaxed_in": "r²SCAN+rVV10", "before_relaxation": {"source": "a calculated one from the Alexandria database", "space_group": "Im-3m", "cell": {"a": 10.432}, "sites": [["Li", "2a", 0, 0, 0], ["Ba", "8c", 0.25, 0.25, 0.25], ["Pa", "6b", 0, 0.5, 0.5], ["S", "12d", 0.25, 0, 0.5], ["S", "12e", 0.2547, 0, 0]]}}, "values": {"formation_energy_eV_per_atom": -2.049, "energy_above_hull_meV_per_atom": 55, "cohesive_energy_eV_per_atom": 5.45, "band_gap_eV": 1.92, "density_g_per_cm3": 4.9, "volume_Å3_per_atom": 27.7, "magnetic_order": "none", "formation_energy_with_spin_orbit_eV_per_atom": -2.059, "band_gap_with_spin_orbit_eV": 1.66, "dimensions_of_bonding": 3, "is_polar": false, "nearest_neighbours_Å": {"Pa–S": 2.55, "Li–S": 2.62, "Ba–S": 3.66}, "neighbours": {"Li": "6 S at 2.62 Å [LiS₆ octahedron]", "Ba": "12 S at 3.66 Å [BaS₁₂ cuboctahedron]", "Pa": "6 S (2 at 2.55 and 4 at 2.59 Å) [PaS₆ octahedron]", "S1": "2 Pa at 2.59 Å (180° apart) and 4 Ba at 3.66 Å", "S2": "1 Pa at 2.55 Å, 1 Li at 2.62 Å and 4 Ba at 3.66 Å"}, "lowest_mixture_of_other_formulas": [{"formula": "Ba5Pa3S12", "space_group": "P-62m", "share_of_atoms": 0.711, "formation_energy_eV_per_atom": -2.245, "structure_is_by_analogy": true}, {"formula": "Li3PaS4", "space_group": "P2/c", "share_of_atoms": 0.133, "formation_energy_eV_per_atom": -1.688, "structure_is_from": "Alexandria"}, {"formula": "BaPa2S6", "space_group": "C2/c", "share_of_atoms": 0.12, "formation_energy_eV_per_atom": -1.963, "structure_is_by_analogy": true}, {"formula": "BaS3", "space_group": "P-42_1m", "share_of_atoms": 0.036, "formation_energy_eV_per_atom": -1.321, "structure_is_from": "the Materials Project"}], "energy_above_that_mixture_meV_per_atom": 55}, "notes_on_the_results": {"notes": ["Through its 6 S, Li shares faces with 8 Ba, and corners with 6 Pa. Through its 12 S, Ba shares faces with 2 Li, 6 Ba and 6 Pa, and corners with 12 Ba. Through its 6 S, Pa shares faces with 8 Ba, and corners with 2 Li and 4 Pa (Pa–S–Pa 180°).", "No moments survive from a start with parallel spins.", "Whether the band gap is direct is left open, since the calculated cell is nearly 4 copies of a smaller one, whose bands it folds together."]}, "run_times": {"relaxation_and_ground_state": ["The learned potential PET-MAD, first guess at the structure, which DFT may not use (20 atoms): 9 s on 4 vCPUs (Intel Xeon).", "r²SCAN+rVV10 single point, 3 runs (20 atoms): from 17 s (3×3×3 k-mesh) to 30 s (3×3×3 k-mesh, spin-polarised) on 4 vCPUs (Intel Xeon), summing to 69 s.", "r²SCAN+rVV10 relaxation (20 atoms, 3×3×3 k-mesh, 5 steps): 6 s on 16 vCPUs (AMD EPYC).", "r²SCAN+rVV10 single point with band energies, 2 runs (20 atoms, 3×3×3 k-mesh): 6 s (bands at 11 k-points) and 13 s (bands at 22 k-points) on 16 vCPUs (Intel Xeon).", "r²SCAN+rVV10+SOC single point with band energies, 2 runs (20 atoms, 3×3×3 k-mesh): 15 s (bands at 7 k-points) and 26 s (with a search for the band edges over many further k-points) on 16 vCPUs (Intel Xeon).", "Together these used 23 vCPU-minutes."]}}